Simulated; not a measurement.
{"material": "A free film of zinc blende (F-43m) ZnO with (110) faces, 11 layers of cations thick, at its crystal's own lattice, bare", "series": ["A free film of zinc blende (F-43m) ZnO with (110) faces, at its crystal's own lattice, bare. What changes is the thickness.", "A free film of a compound in the phase zinc blende (F-43m) with (110) faces, 11 layers of cations thick, at its crystal's own lattice, bare. What changes is the compound."], "method": "Plane-wave PAW DFT in VASP 6.6.1, with static nuclei and a 600 eV cutoff, on a neutral periodic film of Zn11O11 with 14 Å of vacuum and a dipole correction. It was cut from the crystal's r²SCAN+rVV10 structure (indexed on a cell of 4.545, 4.545 and 4.545 Å at 90.0°, 90.0° and 90.0°), with a face of 3.214 × 4.545 Å at 90.0°. Energies are on a 5×2 k-mesh that is shifted off Γ. Levels are on a 6×4 one with Γ, which can miss a band's edge, and so are HSE06's energies, as differences from r²SCAN+rVV10's. One-shot HSE06 is HSE06's energy and levels on r²SCAN+rVV10's orbitals, without self-consistency. There is no vibrational energy, substrate or electrode. The learned potential PET-MAD, with an electrostatic term of ours, relaxed 134 arrangements of a face on 1 cut between the layers of cations, with the inside held, and then 10 whole films. With its steps, r²SCAN+rVV10 relaxed 1 structure. No larger cell was searched, and no other phase unless the film fell into it. Every atom was free, with no symmetry. The other functionals' values are single points on that structure and on its crystal's. By our own marks, a film keeps its phase if at most a twentieth of its middle layers' bonds break, as few are new, and as vectors they lie within 0.35 Å of the crystal's on average. A bond that moves by over 1.2 Å counts as broken.", "known_errors": ["r²SCAN+rVV10's bare surface energies, as means over Wulff shapes, against 17 measured on oxides, nearly all by calorimetry on powders: 28% off on average (our mark is 25%), and 7 are too large in size; the changes between them are 79% off (mark 50%), and 37 of 49 go the right way. This missed our marks. The measurements disagree too: monoclinic ZrO2 has 3.45 J/m² by its heat of solution (Radha et al., 2009), and 1.93 by that of adsorbing water (Drazin and Castro, 2015).", "r²SCAN+rVV10's shifts of the outer atoms, against 18 from diffraction on TiO2, Al2O3, MgO and ZnO: 64% off on average (our mark is 40%), and 12 are too large in size; 16 of 18 have the right sign. This missed our marks.", "The crystals' ionisation energies in HSE06, one-shot or self-consistent, against 9 from photoemission on oxides and GaN: 7% off on average (our mark is 10%), and 3 are too large in size; the changes between them are 71% off (mark 50%), and 24 of 27 go the right way. This missed our marks.", "A search with twice the effort, from another seed, found a lower form, by over 0.02 J/m², in 0 of 40 bare films that keep their phase. The largest gain was 0.00 J/m², or 0% of their mean surface energy.", "The records give the forms so found, but a film with no such start may have missed as much.", "In PBEsol, Quantum ESPRESSO's energies for each area differ from VASP's by 1.1% on average, in 82 of our bare films.", "On average over the 27 of our bare ZnO films that had both, one-shot HSE06 differs from self-consistent HSE06 by 0.4% in the energy for each area, +0.32 eV (+5.0%) in the ionisation energy and +0.09 eV (+3.4%) in the gap."], "thickness_at_the_crystal's_density_nm": 1.77, "r²SCAN+rVV10_phase": "Of the 20 bonds that its middle has as cut, it has broken 0, and it has made 0 new. As vectors they lie 0.01 Å from the crystal's. The coordination there is 4.0. So it keeps its phase.", "energies": {"about": "The film's energy over that of its crystal, for the area of its two faces, so it's their mean.", "surface_energy_J_per_m2": {"r²SCAN+rVV10": 1.34, "r²SCAN": 1.155, "PBEsol": 1.036, "LDA": 1.194, "one-shot HSE06": 1.029, "spread_as_percent_of_the_main_value": 23}, "the_compound's_usual_phase": "wurtzite (P6₃mc)", "the_film's_energy_over_that_phase's_crystal_meV_per_cation": {"r²SCAN+rVV10": 239.2, "r²SCAN": 209.1, "PBEsol": 185.6, "LDA": 211.3, "one-shot HSE06": 193.2}, "its_own_crystal's_part_of_that_meV_per_cation": {"r²SCAN+rVV10": 17.1, "r²SCAN": 17.6, "PBEsol": 13.9, "LDA": 13.2, "one-shot HSE06": 22.6}}, "r²SCAN+rVV10_stress": {"about": "The film's stress beyond its crystal's, as the mean of its two faces. It's positive where a face would shrink, and x is along the cell's first axis.", "surface_stress_N_per_m": {"xx": -1.56, "yy": -0.19, "xy": 0.0}}, "levels_eV": {"the_top's_vacuum_over_the_bottom's": {"r²SCAN+rVV10": -0.01, "r²SCAN": -0.01, "PBEsol": 0.0, "LDA": 0.0}, "about_the_edges": "Against the vacuum beside each face. The film's own edges are its last filled and first empty levels, wherever in the film they lie. The crystal's edges are those of the bulk, placed by the mean potential at the middle layers' cations, so they leave out surface states and confinement.", "the_film's_own_edges": {"r²SCAN+rVV10": {"top": {"ionisation_energy": 6.12, "electron_affinity": 4.85}, "bottom": {"ionisation_energy": 6.12, "electron_affinity": 4.86}, "gap": 1.27}, "one-shot HSE06": {"top": {"ionisation_energy": 7.19, "electron_affinity": 4.6}, "bottom": {"ionisation_energy": 7.2, "electron_affinity": 4.6}, "gap": 2.59}}, "the_crystal's_edges": {"r²SCAN+rVV10": {"top": {"ionisation_energy": 6.19, "electron_affinity": 5.12}, "bottom": {"ionisation_energy": 6.2, "electron_affinity": 5.12}, "gap": 1.08}, "one-shot HSE06": {"top": {"ionisation_energy": 7.24, "electron_affinity": 4.79}, "bottom": {"ionisation_energy": 7.25, "electron_affinity": 4.8}, "gap": 2.45}}}, "r²SCAN+rVV10_structure": {"about": "Coordinations are Hoppe's effective ones, with their weighted bond lengths. An anion's charge is Bader's, with its hydrogens'. A face's anions are those down to 1.2 Å under its outer layer of cations.", "space_group_within_0.05_A": "Pmm2", "its_cut_leaves_two_like_faces": true, "the_crystal": {"coordination": 4.0, "bond_A": 1.968, "bader_charge_e": 1.26, "anions": ["1 O on 4 cations at 1.97 Å, -1.26 e"]}, "layers_of_cations_from_the_top": {"coordination": [2.9, 4.0, 4.0, 4.0, 4.0, 4.0, 4.0, 4.0, 4.0, 4.0, 2.9], "bond_A": [1.877, 1.967, 1.971, 1.968, 1.967, 1.968, 1.967, 1.968, 1.971, 1.967, 1.876], "bader_charge_e": [1.22, 1.25, 1.25, 1.26, 1.26, 1.26, 1.26, 1.26, 1.25, 1.25, 1.22]}, "spacings_between_them_A": [1.325, 1.679, 1.575, 1.619, 1.602, 1.602, 1.619, 1.575, 1.678, 1.326], "their_changes_from_the_crystal's_percent": [-17.6, 4.4, -2.0, 0.7, -0.3, -0.3, 0.7, -2.0, 4.4, -17.5], "each_face's_anions_and_any_foreign_ones_inside": {"top": ["1 O on 3 cations at 1.89 Å, -1.21 e"], "bottom": ["1 O on 3 cations at 1.89 Å, -1.21 e"]}, "cell_A": [[3.214, 0.0, 0.0], [0.0, 4.545, 0.0], [0.0, 0.0, 30.1]], "fractional_positions": {"O": "0.5058 0.7500 0.7671; 0.0052 0.2467 0.7133; 0.5048 0.7444 0.6605; 0.0051 0.2463 0.6065; 0.5056 0.7455 0.5534; 0.0058 0.2459 0.5000; 0.5057 0.7451 0.4466; 0.0052 0.2454 0.3935; 0.5049 0.7432 0.3395; 0.0051 0.2452 0.2867; 0.5055 0.7485 0.2329", "Zn": "0.0059 0.9455 0.7591; 0.5052 0.4928 0.7151; 0.0047 0.9943 0.6593; 0.5050 0.4966 0.6070; 0.0056 0.9954 0.5532; 0.5058 0.4957 0.5000; 0.0057 0.9949 0.4468; 0.5052 0.4956 0.3930; 0.0048 0.9931 0.3407; 0.5051 0.4913 0.2849; 0.0055 0.9439 0.2409"}}, "run_times": ["a crystal's r²SCAN+rVV10 relaxation in VASP, with steps from PET-MAD, 2 runs (2 to 4 atoms): 262 to 283 s each on 8 vCPUs (AMD EPYC).", "a search of the faces with the learned potential PET-MAD, 2 runs (22 atoms): 61 to 74 s each on 16 vCPUs (AMD EPYC).", "a film's r²SCAN+rVV10 relaxation in VASP, with steps from PET-MAD (22 atoms): 440 s on 16 vCPUs (Intel Xeon).", "a film's single points in VASP, in r²SCAN+rVV10, r²SCAN, PBEsol and the LDA, with Bader's charges by critic2 (22 atoms): 699 s on 16 vCPUs (Intel Xeon).", "a film's one-shot HSE06 single point in VASP, after one in r²SCAN+rVV10 (22 atoms): 667 s on 16 vCPUs (AMD EPYC).", "a crystal's single points in VASP, in r²SCAN+rVV10, r²SCAN, PBEsol and the LDA, with Bader's charges by critic2, 3 runs (2 to 4 atoms): 149 to 258 s each on 8 vCPUs (AMD EPYC).", "a crystal's one-shot HSE06 single point in VASP, after one in r²SCAN+rVV10, 3 runs (2 to 4 atoms): 121 to 370 s each on 8 vCPUs (AMD EPYC, Intel Xeon)."]}